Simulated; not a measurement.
{"formula": "Ta4CTe5", "space_group": "C2/m", "property": "relaxed structure and formation energy", "method": {"name": "r²SCAN", "program": "dft", "known_error": "On compounds other than oxides and halides in our tests, it missed measured formation enthalpies by 0.06 eV per atom and volumes by 1.6% on average. Its competing phases and elements may have used any of our builds. Put on one zero, their energies agreed within 0.13 meV per atom in nine of ten, but about one magnetic run in fifty ended in another state."}, "notes": ["The values with spin–orbit coupling rest on a further run, with no atom moved. All the others leave it out.", "The hull is built from a list of measured and predicted phases of these elements, in the same method. Most of those were relaxed by a learned potential and then loosely by DFT, which in a few left the potential's cell as it was.", "In our tests the cohesive energies of 22 transition metals missed by 0.4 eV per atom on average, and a compound carries its elements' errors in proportion.", "The states at the Fermi level are averaged over about 0.1 eV.", "A label such as Ta1 counts that element's sites, in the structure's order.", "The formation energy is relative to bcc Ta, graphite and trigonal Te.", "Our list of phases has no other structure of this formula, so none was compared."], "structure": {"cell": {"a": 17.41, "b": 3.616, "c": 7.657, "beta": 103.08}, "sites": [["Ta", "4i", 0.1226, 0, 0.063], ["Ta", "4i", 0.4982, 0, 0.1838], ["C", "2a", 0, 0, 0], ["Te", "2c", 0, 0, 0.5], ["Te", "4i", 0.3339, 0, 0.1713], ["Te", "4i", 0.3405, 0, 0.6578]], "relaxed_in": "r²SCAN", "before_relaxation": {"source": "a calculated one from the Alexandria database", "space_group": "C2/m", "cell": {"a": 17.061, "b": 3.571, "c": 7.748, "beta": 103.34}, "sites": [["Ta", "4i", 0.1272, 0, 0.0661], ["Ta", "4i", 0.497, 0, 0.1818], ["C", "2a", 0, 0, 0], ["Te", "2c", 0, 0, 0.5], ["Te", "4i", 0.3286, 0, 0.1731], ["Te", "4i", 0.3396, 0, 0.651]]}}, "values": {"formation_energy_eV_per_atom": -0.436, "energy_above_hull_meV_per_atom": 60, "cohesive_energy_eV_per_atom": 5.52, "band_gap_eV": 0.0, "states_at_fermi_level_per_eV_per_atom": 0.32, "unenhanced_sommerfeld_coefficient_mJ_per_K2_per_mol_of_atoms": 0.75, "density_g_per_cm3": 9.72, "volume_Å3_per_atom": 23.48, "magnetic_order": "none", "formation_energy_with_spin_orbit_eV_per_atom": -0.434, "band_gap_with_spin_orbit_eV": 0.0, "states_at_fermi_level_with_spin_orbit_per_eV_per_atom": 0.33, "dimensions_of_bonding": 3, "is_polar": false, "nearest_neighbours_Å": {"Ta–C": 2.08, "Ta–Te": 2.76}, "neighbours": {"Ta1": "1 C at 2.08 Å, 5 Te (2 at 2.76, 2 at 2.77 and 1 at 3.58 Å) and 4 Ta (2 at 3.08 and 2 at 3.12 Å)", "Ta2": "2 C at 2.30 Å (104° apart), 4 Te (1 at 2.80, 1 at 2.84 and 2 at 3.02 Å) and 5 Ta (1 at 2.83, 2 at 3.08 and 2 at 3.12 Å) [TaC₂Te₄ octahedron, angles 74 to 104°]", "C": "6 Ta (2 at 2.08 and 4 at 2.30 Å)", "Te1": "4 Ta at 3.02 Å", "Te2": "4 Ta (2 at 2.77, 1 at 2.84 and 1 at 3.58 Å)", "Te3": "3 Ta (2 at 2.76 and 1 at 2.80 Å)"}, "lowest_mixture_of_other_formulas": [{"formula": "TaTe2", "space_group": "C2/m", "share_of_atoms": 0.75, "formation_energy_eV_per_atom": -0.425, "structure_is_from": "the Materials Project"}, {"formula": "Ta4C3", "space_group": "R-3m", "share_of_atoms": 0.175, "formation_energy_eV_per_atom": -0.715, "structure_is_from": "our own calculations"}, {"formula": "Ta2C", "space_group": "P-3m1", "share_of_atoms": 0.075, "formation_energy_eV_per_atom": -0.698, "structure_is_from": "the Materials Project"}], "energy_above_that_mixture_meV_per_atom": 60}, "notes_on_the_results": {"notes": ["DFT reaches this structure both by itself and after a learned potential has taken the relaxation's first steps. No distortion of lower symmetry was looked for, except any that an order of spins or orbitals brings, so the crystal may be unstable against one.", "Through its 1 C and 5 Te, Ta1 shares edges with 8 Ta, and corners with 2 Ta (Ta–C/Te–Ta 169 to 180°). Through its 2 C and 4 Te, Ta2 shares edges with 8 Ta, and corners with 5 Ta (Ta–C/Te–Ta 169 to 180°).", "The strongest bonds, judged by their lengths, form a three-dimensional network, which would be layers without the Ta–Te bonds of 3.58 Å or more.", "No lower state came from starting with parallel or opposed spins."]}, "run_times": {"relaxation_and_ground_state": ["The learned potential PET-MAD, first guess at the structure, which DFT may not use (10 atoms): 14 s on 4 vCPUs (AMD EPYC).", "r²SCAN single point, 5 runs (10 atoms): from 11 s (150 k-points, light settings) to 19 s (60 k-points, spin-polarised) on 4 vCPUs, summing to 73 s.", "r²SCAN single point, 8 runs (spin-polarised, light settings): from 10 s (10 atoms, 150 k-points) to 40 s (20 atoms, 80 k-points) on 16 vCPUs, summing to 2.7 min.", "r²SCAN relaxation, 4 runs (10 atoms): from 9 s (80 k-points, 6 steps) to 27 s (392 k-points, 6 steps) on 16 vCPUs (AMD EPYC), summing to 66 s.", "r²SCAN single point with band energies (10 atoms, 225 k-points, bands at 282 k-points): 17 s on 16 vCPUs (AMD EPYC).", "r²SCAN single point with density of states (10 atoms, 96 k-points, 768-point k-mesh for the density of states): 16 s on 16 vCPUs (AMD EPYC).", "r²SCAN+SOC single point with density of states (10 atoms, 96 k-points, 768-point k-mesh for the density of states): 44 s on 16 vCPUs (AMD EPYC).", "Together these used 87 vCPU-minutes."]}}